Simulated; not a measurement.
{"film": "amorphous Ga₂O₃", "defect": "one added H", "method": "Plane-wave PAW DFT in VASP 6.6.1, with the potentials In_d, Ga_d_GW, Zn, O and H, at 450 eV, in a periodic amorphous cell of about 72 metal atoms, made self-consistent at the one k-point (¼, ¼, ¼). Each run begins with a rough one in PBEsol, which in a charged cell gives a BRMIX warning, as it starts from neutral atoms. Every run is a single point at a structure that r²SCAN relaxed in our DFT code, in a cell that a learned potential had quenched. A defect's structure is a minimum from a search about one site. It needn't be the lowest there, nor its charge the stable one. The cell has one defect for about 100 O, and a uniform background cancels any charge. Its O are matched to the perfect film's by the least movement, which also names any vacant site, and a distance from the defect is from the nearest of that site and its H. r²SCAN and LAK are meta-GGAs, and HSE06 is a screened hybrid. A shift is a core electron's binding energy, as XPS sees it, less its element's mean in the perfect cell. An initial-state shift has no hole, and is that of the depth of r²SCAN's 1s level, for the metals too. A shift with the hole comes from the cost in total energy of taking an electron from one atom's O 1s, In 3d, Ga 2p or Zn 2p shell and out of the cell, while the valence electrons relax, without spin, and the atoms and the other core electrons are held. That cost less the 1s level's depth is set against its mean over eight O, or two atoms of that metal, drawn at random from the perfect cell, and the difference is added to the initial-state shift. A defect's cell is aligned with the perfect one on the levels of the half of the atoms that lie furthest from the defect. The atoms described are any hydroxyl's O, the nearest metal to any H on metal and, where electrons are trapped, the nearby metal or pair of metals whose spheres gain most s electrons in r²SCAN. Beside an H, those must also match the metals that hold the electrons in our DFT code. If that leaves no O or no metal, the most changed one is added, which is that within 4 Å whose 1s level the defect moves most, up or down. In, Ga and Zn count as bonded to O within 2.65, 2.35 and 2.5 Å, and to H within 2.45, 2.2 and 2.25, and H to O within 1.3.", "film's_making": "The film is modelled by 8 cubic, periodic and stoichiometric cells of 180 atoms, with no surface and no hydrogen of their own. A learned potential cooled each from a melt, at 10 K/ps from 1,900 to 700 K, at no pressure. r²SCAN relaxed the cells to zero pressure, though a cube keeps a shear stress of about 1 GPa, and aged them: it put a vacancy (neutral, and +2) or a proton at each O, or a hydride beside each metal atom, relaxed, undid that and relaxed again, and kept any form that was over 0.04 eV lower with no O–O or metal–metal bond. A wider search can still find lower ones. A sputtered or ALD film isn't made so, and its structure may differ.", "known_errors": "An initial-state shift can have the wrong sign beside a defect: in our first 450 or so defects, r²SCAN's hole added 0.4 to 1.0 eV at a hydroxyl, and took 0.3 to 1.0 eV from a metal with trapped electrons, 0.2 ± 0.1 from a hydride's metal and 0.1 ± 0.2 from an O beside a vacancy. Beside a charged defect that was alone, with no free carriers, the shifts would be roughly 0.2 eV higher for each positive charge and lower for each negative one, which can be 100% of them, and that isn't added. The few drawn atoms leave the zero of the shifts with a hole unsure by about 0.04 eV, or 8% of a shift of 0.5 eV. In five defects' cells, a cutoff of 600 eV or four k-points moved r²SCAN's shifts by at most 0.01 eV, or 2% of their mean size. Between gases, such shifts were within about 5% of those of PySCF with all electrons, though each metal had only two or three gases. No larger cell was tried, and no second code has repeated a film.", "lab_check": "Against hydroxyls' measured O 1s shifts in eight crystalline hydroxides and oxyhydroxides, r²SCAN's were 14% (0.16 eV) off on average, mostly too small, which passes our bar of 25%. LAK's and HSE06's were 12% off. In amorphous InGaZnO₄, ZnGa₂O₄ and ZnAl₂O₄, seven separations of O 1s from a metal's line, less the same in that metal's own oxide, were 92% (0.23 eV) off in r²SCAN, which misses that bar, though the sources themselves scatter by 0.1 to 0.3 eV. The shifts of metal–metal bonds in GaSe and InSe had the right sign and were 33% too small, but are too few for a test. No shift at a vacancy or a hydride was checked.", "series": "XPS shifts: added H atoms in amorphous Ga₂O₃", "cell": {"name": "cell 5, site 116", "atoms_with_no_defect": "Ga72 O108", "side_Å": 12.87, "film's_density_g/cm³": 5.26}, "charge": "−1", "hydrogen_is": "H on metal", "atoms_within_4_Å_of_the_defect_or_described_below,_by_their_numbers_in_this_cell,_xyz_in_Å": "H 180: 0.00 0.00 0.00; Ga 30: -0.83 1.27 0.26; Ga 64: 2.15 -0.11 0.01; O 121: 1.22 -1.96 0.43; O 117: 1.62 0.75 1.57; O 116: -1.23 -1.39 -1.50; O 90: 1.72 -0.36 -1.87; O 156: 0.13 2.44 -0.90; O 140: -2.31 1.12 -0.87; O 102: -1.66 -1.44 1.61; Ga 0: 0.48 -1.86 -1.96; Ga 8: 0.08 -2.10 1.88; O 139: -1.72 1.42 1.87; Ga 15: 0.77 1.51 -2.37; Ga 57: -2.34 -1.87 -0.09; Ga 35: -1.99 0.27 -2.51; O 178: -0.44 0.69 -3.37; O 144: 3.11 1.51 -0.41; O 98: 0.55 -1.21 3.42; Ga 47: -2.48 -0.10 2.72; O 123: 3.73 -1.08 0.37; Ga 68: 2.14 0.01 3.26; Ga 50: 3.08 2.12 1.40", "about_this_form": ["This form came from a search for H on metal, which usually isn't the lowest at this charge: in r²SCAN a hydroxyl beside a metal–metal bond is often lower."], "atoms": [{"line": "O 1s of atom 156", "is": "the most changed O within 4 Å", "neighbours_(and_how_many_O_each_metal_has)": "Ga at 1.85 Å (4 O), Ga at 1.91 Å (3 O), Ga at 1.92 Å (4 O)", "from_the_defect_Å": 2.61, "in_the_perfect_film": "Ga at 1.82 Å (4 O), Ga at 1.91 Å (4 O), Ga at 2.00 Å (5 O)", "moved_from_there_Å": 0.23, "initial-state_shift_in_r²SCAN_eV": 0.07, "of_which_the_change_from_the_perfect_film_eV": 0.47, "shift_with_the_hole_eV": {"r²SCAN": -0.01, "LAK": 0.02, "HSE06": 0.0}}, {"line": "Ga 2p of atom 30", "is": "the nearest metal to an H on metal", "neighbours": "O at 1.85, 1.87 and 1.91 Å; H at 1.54 Å; nearest metal Ga at 3.02 Å", "from_the_defect_Å": 1.54, "in_the_perfect_film": "O at 1.89, 1.91, 1.94, 2.00 and 2.02 Å; nearest metal Ga at 2.80 Å", "moved_from_there_Å": 0.59, "initial-state_shift_in_r²SCAN_eV": -0.13, "of_which_the_change_from_the_perfect_film_eV": 0.14, "shift_with_the_hole_eV": {"r²SCAN": -0.29, "LAK": -0.3, "HSE06": -0.32}}], "other_atoms_within_4_Å": {"columns": "the atom (and its neighbours), its distance from the defect in Å, its initial-state shift in r²SCAN, and the change in that from the perfect film, in eV", "rows": ["Ga 64 (5 O and 1 H, was 5 O) 2.15 0.04 -0.02", "O 121 (Ga3, was Ga4) 2.35 0.45 -0.03", "O 117 (Ga3, was Ga2) 2.38 -0.70 -0.30", "O 116 (Ga3) 2.38 0.04 -0.11", "O 90 (Ga4) 2.57 1.41 0.10", "O 140 (Ga3) 2.71 -0.61 0.16", "O 102 (Ga3) 2.72 0.71 0.03", "Ga 0 (4 O, was 5 O) 2.74 0.43 0.00", "Ga 8 (4 O) 2.82 0.39 -0.07", "O 139 (Ga3) 2.91 0.07 0.31", "Ga 15 (4 O) 2.92 0.34 0.32", "Ga 57 (4 O) 2.99 -0.07 0.04", "Ga 35 (5 O) 3.22 -0.65 0.04", "O 178 (Ga2) 3.47 -0.93 0.16", "O 144 (Ga3) 3.48 -0.33 -0.31", "O 98 (Ga3) 3.66 -0.07 -0.20", "Ga 47 (4 O) 3.68 0.16 0.07", "O 123 (Ga3) 3.90 -0.14 -0.13", "Ga 68 (6 O, was 5 O) 3.90 -0.18 -0.54", "Ga 50 (5 O, was 4 O) 3.99 -0.09 -0.45"]}, "initial-state_shifts_in_r²SCAN_of_the_cell's_108_O": {"mean_change_from_the_perfect_film_of_the_12_within_4_Å_eV": 0.01, "greatest_eV": {"here": 1.41, "at_the_same_sites_in_the_perfect_film": 1.3}, "number_over_+0.8_eV": {"here": 1, "at_the_same_sites_in_the_perfect_film": 1}}, "rough_addition_to_the_shifts_beside_the_defect_if_it_were_alone,_with_no_background_or_free_carriers,_as_a_point_charge_in_the_film's_calculated_static_permittivity_eV": -0.23, "mean_seconds_for_one_hole_on_16_vCPUs,_with_the_last_two_starting_from_r²SCAN's_orbitals": {"the start in PBEsol": 337, "r²SCAN": 412, "LAK": 424, "HSE06": 2742}, "run_times": ["r²SCAN ground state, with core levels and field gradients, in VASP, 2 runs (180 to 181 atoms): 526 to 764 s each on 16 vCPUs (AMD EPYC, Intel Xeon).", "single points with a core hole in r²SCAN, then LAK, then HSE06, in VASP, 2 runs (181 atoms): 3,440 to 4,394 s each on 16 vCPUs (AMD EPYC, Intel Xeon).", "LAK ground state, with core levels and field gradients, in VASP (181 atoms): 540 s on 16 vCPUs (Intel Xeon).", "HSE06 ground state, with core levels and field gradients, in VASP (181 atoms): 3,022 s on 16 vCPUs (Intel Xeon)."]}